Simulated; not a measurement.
{"formula": "C16H8F4I2N2S", "space_group": "C2/c", "property": "electric field gradients and quadrupole couplings", "method": {"name": "r²SCAN+rVV10", "program": "dft", "known_error": "In our tests on 74 crystals, 83 quadrupole couplings of various elements lay typically 10% from the measured ones, and within 25% four times in five, though small ones can be far off."}, "notes": ["The gradients are for atoms at rest. Vzz is the tensor's principal value of largest size. A coupling is the size of eQVzz/h, for the isotope's tabulated quadrupole moment Q (Stone, IAEA, INDC(NDS)-0833, 2021). A site's number counts its element's sites in the structure's order.", "Spin–orbit coupling is left out, which can move the gradients at and beside I. In our tests it moved some heavy elements' by next to nothing, and Bi's in Bi₂Se₃ by over half.", "Our tests had no ²H, and no ¹⁴N in a molecule. Where water or a CH₃, NH₃ or NH₄ group turns, a measured coupling is an average, and can be far smaller.", "The remaining notes are on the crystal's structure and ground state.", "In a crystal of molecules, the gap in r²SCAN+rVV10 was typically 35 to 45% narrower than by G₀W₀ in our tests."], "caution": "Some of these results are doubtful; see the notes after them.", "structure": {"cell": {"a": 13.493, "b": 5.783, "c": 21.938, "beta": 98.92}, "sites": [["C", "8f", 0.0155, 0.0958, 0.4451], ["C", "8f", 0.0467, 0.204, 0.019], ["C", "8f", 0.0642, 0.1096, 0.9635], ["C", "8f", 0.0782, 0.2499, 0.7157], ["C", "8f", 0.1115, 0.0353, 0.7398], ["C", "8f", 0.1139, 0.3311, 0.6633], ["C", "8f", 0.1773, 0.0885, 0.2097], ["C", "8f", 0.1806, 0.1948, 0.6372], ["H", "8f", 0.0881, 0.0341, 0.2812], ["H", "8f", 0.0891, 0.495, 0.6427], ["H", "8f", 0.2044, 0.2565, 0.2271], ["H", "8f", 0.2094, 0.2532, 0.5962], ["N", "8f", 0.2117, 0.0123, 0.1594], ["S", "4e", 0, 0.5644, 0.25], ["I", "8f", 0.1603, 0.2688, 0.9094], ["F", "8f", 0.027, 0.1933, 0.3911], ["F", "8f", 0.0891, 0.4054, 0.0388]], "relaxed_in": "r²SCAN+rVV10", "starting_structure": "a measured one from the Crystallography Open Database"}, "values": {"sites": {"C1": {"Vzz_1e21_V_per_m2": 4.14, "asymmetry": 0.53}, "C2": {"Vzz_1e21_V_per_m2": 4.11, "asymmetry": 0.54}, "C3": {"Vzz_1e21_V_per_m2": -1.4, "asymmetry": 0.09}, "C4": {"Vzz_1e21_V_per_m2": -2.97, "asymmetry": 0.56}, "C5": {"Vzz_1e21_V_per_m2": 2.57, "asymmetry": 0.23}, "C6": {"Vzz_1e21_V_per_m2": 2.74, "asymmetry": 0.23}, "C7": {"Vzz_1e21_V_per_m2": 2.93, "asymmetry": 0.63}, "C8": {"Vzz_1e21_V_per_m2": 3.11, "asymmetry": 0.62}, "H1": {"Vzz_1e21_V_per_m2": 2.84, "asymmetry": 0.07, "isotope": "2H", "quadrupole_coupling_size_MHz": 0.196, "highest_NQR_line_MHz": 0.151}, "H2": {"Vzz_1e21_V_per_m2": 2.85, "asymmetry": 0.07, "isotope": "2H", "quadrupole_coupling_size_MHz": 0.197, "highest_NQR_line_MHz": 0.151}, "H3": {"Vzz_1e21_V_per_m2": 2.8, "asymmetry": 0.07, "isotope": "2H", "quadrupole_coupling_size_MHz": 0.193, "highest_NQR_line_MHz": 0.148}, "H4": {"Vzz_1e21_V_per_m2": 2.78, "asymmetry": 0.07, "isotope": "2H", "quadrupole_coupling_size_MHz": 0.192, "highest_NQR_line_MHz": 0.147}, "N": {"Vzz_1e21_V_per_m2": -8.44, "asymmetry": 0.25, "isotope": "14N", "quadrupole_coupling_size_MHz": 4.17, "highest_NQR_line_MHz": 3.39}, "S": {"Vzz_1e21_V_per_m2": -22.0, "asymmetry": 0.85, "isotope": "33S", "quadrupole_coupling_size_MHz": 37.0, "highest_NQR_line_MHz": 20.6}, "I": {"Vzz_1e21_V_per_m2": 132, "asymmetry": 0.06, "Vzz_axis": "towards a neighbouring C", "isotope": "127I", "quadrupole_coupling_size_MHz": 2202, "highest_NQR_line_MHz": 660}, "F1": {"Vzz_1e21_V_per_m2": 28.2, "asymmetry": 0.13}, "F2": {"Vzz_1e21_V_per_m2": 28.3, "asymmetry": 0.14}}}, "ground_state": {"method": "r²SCAN+rVV10", "program": "dft", "energy_above_hull_meV_per_atom": 368, "magnetic_order": "none"}, "notes_on_the_results": {"notes": ["Among the atoms of I, Vzz lies along 2 different directions.", "By Löwdin's projections, I's p orbital along the axis of Vzz holds 0.98 electrons, and the two across it 1.94 each on average. These counts move charge from anions to cations, so they compare only between sites with like neighbours, and to about 0.03 electron. In our tests such counts followed large changes of a gradient, but not always those of about 10%.", "Where the asymmetry is near 1, Vzz's sign and axis say little."]}, "run_times": {"this_property": ["r²SCAN+rVV10 single point with electric field gradients (66 atoms, 54 k-points): 49 s on 16 vCPUs (Intel Xeon).", "r²SCAN+rVV10 single point (66 atoms, 54 k-points): 36 s on 16 vCPUs (AMD EPYC).", "Together these used 23 vCPU-minutes."]}}